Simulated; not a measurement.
{"formula": "CaO", "space_group": "Fm-3m", "property": "point defect", "of": {"defect": "Mg on Ca's site"}, "method": {"name": "r²SCAN supercell at one k-point, searched from several starting structures in PBEsol, relaxed in VASP, given its energies by single points in our DFT code, corrected for its size, and set against HSE06's band edges", "program": "VASP 6.6.1 for the supercells' structures, with our DFT code for their energies, our DFT code for the band edges and the permittivity, and pydefect 0.10.1 for the correction", "known_error": "This sort of defect wasn't checked systematically, but donors' levels deeper than 0.1 eV were 0.4 eV from measured ones on average, and anion vacancies' 0.6 eV, and localised holes were up to 0.8 eV too deep; formation energies were 0.5 eV off for Schottky and Frenkel pairs, nearly all in halides, and a like calculation of neutral oxygen vacancies was 0.8 eV off. All those tests but the oxygen vacancies' had VASP's energies for the supercells, and not our DFT code's. The cells weren't relaxed again in our DFT code, which would usually change the energies only slightly. A capture's relaxation and emission peak are more sensitive to that."}, "notes": ["O₂ is taken as no richer than at 1000 K and 1 bar, and all else is at 0 K.", "The remaining notes are on the crystal's structure and ground state.", "The gap in r²SCAN is typically 20 to 30% too narrow, by our tests."], "values": {"host_band_gap_eV": 5.31, "stable_charges": [1, 0], "transition_levels": [{"charges": "+1/0", "above_valence_band_eV": 0.33, "below_conduction_band_eV": 4.98, "kind": "hole localised at the defect"}], "formation_energy_with_fermi_level_at_valence_band_top_eV": {"+2": 1.24, "+1": 0.47, "0": 0.81}, "formation_energy_with_fermi_level_in_mid_gap_eV": 0.81, "growth_for_these_energies": {"favours_the_defect": "most", "chemical_potentials_from_elements_at_0_K_eV": {"Mg": -4.85, "Ca": -5.34}, "in_equilibrium_with": ["solid MgO from the Materials Project"]}, "unpaired_electrons": {"+1": 1, "0": 0}, "capture_of_a_carrier": {"charge_before": 1, "captures": "electron", "zero_phonon_line_eV": 4.98, "relaxation_energy_eV": 0.89, "mean_phonon_energy_meV": 51, "huang_rhys_factor": 17.4, "classical_barrier_to_nonradiative_capture_eV": 4.69, "emission_peak_if_radiative_eV": 4.09, "emission_width_at_300_K_eV": 0.58}}, "structure": {"cell": {"a": 4.795}, "sites": [["Ca", "4a", 0, 0, 0], ["O", "4b", 0.5, 0.5, 0.5]], "relaxed_in": "r²SCAN", "starting_structure": "a measured one from the Crystallography Open Database"}, "ground_state": {"method": "r²SCAN", "program": "our DFT code", "energy_above_hull_meV_per_atom": 0, "magnetic_order": "none"}, "notes_on_the_results": {"notes": ["Charges from +2 to −2 were calculated, in a supercell of 54 atoms whose images lie 10.2 Å apart. There, at one mean-value k-point, away from Γ, VASP relaxed 14 defect structures with PBEsol, and then, with r²SCAN, the best at each charge that the defect held. A relaxation stops, often at its first step in the second functional, once it is predicted to gain under 4 meV more in the first or 8 meV in the second, and that gain is counted. One that runs out of steps may have up to 50 meV left. The size correction (after Kumagai and Oba) uses a static permittivity of 14.0.", "Aligned by the mean electrostatic potential, HSE06's valence-band top lies 0.72 eV below r²SCAN's, and its conduction-band bottom 0.40 eV above r²SCAN's, whose gap is 4.19 eV with the supercell's settings. Unless it is said below, a deep level stays put while those edges move, so its depth changes by that edge's shift.", "The formation energies and levels are from single points in our DFT code with r²SCAN, at the same k-point, on the structures that VASP relaxed: the perfect cell's and the defect's at charges of +2 and 0, and also as the trapped hole distorts it. The elements' energies are our DFT code's too, as the chemical potentials are. The structures, the spins, the orbitals that decide which states count and the relaxation that follows a capture are VASP's. So are r²SCAN's own gap and band edges above, and the energy by which the perfect crystal traps a carrier, which therefore compares only roughly with the energies here.", "At the level (+1/0) the hole is localised on a single O (one with 5 Ca and 1 Mg neighbours). Its energy is taken from the orbital that it empties, in the distorted cell with that orbital filled, since r²SCAN would spread it out, and moves with the valence-band top from r²SCAN to HSE06.", "At a charge of 0, it has 6 O at 2.29 to 2.33 Å, where Ca had 6 O at 2.40 Å. At a charge of +1 the defect has the localised hole. 64% of its orbital is on one O, with 15% on another O nearby. The first O's bond to Mg, of 2.29 Å, lengthens by 0.22 Å, and its 5 bonds to Ca, of 2.38 to 2.49 Å, lengthen by between 0.04 and 0.08 Å.", "At a charge of +2 it or the atoms near it can rearrange, but the best such structure that was found misses being stable by 0.77 eV where it comes nearest: it has 6 O at 2.04 to 2.46 Å, where Ca had 6 O at 2.40 Å, and lies 0.4 Å off the site, and 2 O atoms have moved 0.9 Å towards the defect's site.", "At a charge of +1 the defect can capture an electron from the conduction-band bottom, which frees 4.98 eV. The atoms then move, by 1.5 amu^½ Å in mass-weighted distance, and give 0.89 eV to phonons, so the emission peaks at 4.09 eV. Of that relaxation, 0.45 eV is the correction for the cell's size, mostly for the ions' polarisation beyond it. The motion and its forces are only those within the cell. By the forces that set off that motion, the phonons' mean energy is 51 meV, and so the Huang–Rhys factor is 17. That makes the band 0.50 eV wide at half its height in the cold, and 0.58 eV at 300 K. The two states' parabolas cross 4.7 eV up, which is the classical barrier to capture without light. Any error in HSE06's gap passes into these energies. Stiff modes rule the phonons' mean energy, so the Huang–Rhys factor is a lower bound. In our tests in GaN, this method's emission peaks were 0.15 to 0.9 eV too low.", "By this method a hole also traps itself in the perfect crystal, by 0.18 eV, so no more than the rest of its depth binds it to the defect.", "An electron that might trap itself beside it wasn't sought. Places off the site weren't searched at a charge of 0, and so small an ion may lie lower at one. Only the nearest neighbours are listed, so longer bonds may be left out. HSE06 often makes so wide a gap too narrow, by a few tenths of an eV or, in the widest, by over 2 eV, so levels may lie further from one edge or both than is given, and one just inside the true gap may be missed. The edges' error also passes into the formation energies of charged states, and of those with a shallow or localised carrier."]}, "run_times": {"this_property": ["Our DFT code, r²SCAN single point, 5 runs: from 4 s (2 atoms, 7×7×7 k-mesh) to 29 s (54 atoms, 1 k-point) on 4 vCPUs (Intel Xeon), summing to 1.7 min.", "Our DFT code, HSE06 single point (2 atoms, 6×6×6 k-mesh): 2 s on 16 vCPUs (Intel Xeon).", "Our DFT code, r²SCAN single point with band energies, 2 runs (2 atoms, 9×9×9 k-mesh): 4 s (bands at 4 k-points) and 7 s (bands at 37 k-points) on 4 vCPUs (Intel Xeon).", "Our DFT code, r²SCAN DFPT Γ-point phonons, permittivity and Born charges with their ground state (2 atoms, 7×7×7 k-mesh, 7×7×7 k-mesh for the density and further k-points of its own for the field's response): 7 s on 4 vCPUs (Intel Xeon).", "pydefect, finite-size charge corrections, 16 runs: 2 to 4 s each on 4 vCPUs, summing to 41 s.", "Its runs, timed or not, include those on the perfect crystal, and any on an element, but not those behind its hull of competing phases."]}}